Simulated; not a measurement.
{"formula": "YNi2Si", "space_group": "Pnma", "property": "orbital make-up of the electronic states", "method": {"name": "r²SCAN, with Löwdin's projections of the states", "program": "our DFT code", "known_error": "In our tests on 61 crystals, our DFT code and VASP agreed within 0.05 eV on a centre and 1 point on a share nine times in ten, but another choice of orbitals often changes a share by 10 to 60% of itself, and typically moves a centre by 0.1 eV, or by 0.3 for an early metal's d and 0.7 for a metal's p."}, "notes": ["Our DFT code projects the states on free atoms' orbitals, made orthogonal by Löwdin's method, and our own script averages over energy, so counts and shares are approximate.", "A shell's centre is the mean energy of the middle 80% of its filled states, over all its element's atoms, and its marks are the means around their 10% and 90% points. Its count includes its share of the bonds, so a formally empty shell has one too.", "Energies are from the Fermi level, and states are counted down to −12 eV, or −17 for Y 4d and Si 3p. A shell may have gaps between its marks, so its centre is a mean and needn't be a level. Weight in a distant band can pull a mark far out, and the centre too.", "Densities of states are of both spins, and are converged to about 5%, except beside narrow peaks and in dips. Those at the Fermi level are averaged over about 0.1 eV, so beside a steep edge they take in its tail.", "The rest of the states lies in shells that aren't named, such as most elements' outer s, or in no orbital, as between the atoms. Most metals' empty p shells aren't projected on, so their neighbours' counts and shares take in part of that weight.", "The d shell of Y is wide enough to take in part of the neighbours' states, so its weight in the filled states and at the Fermi level can be too high."], "caution": "The crystal's structure or ground state is in some doubt; see the notes after the results.", "values": {"filled_shells": {"Y 4d": {"electrons_per_atom": 2.2, "centre_eV": -2.78, "lower_mark_eV": -6.9, "upper_mark_eV": -0.6}, "Ni 3d": {"electrons_per_atom": 8.9, "centre_eV": -2.14, "lower_mark_eV": -3.6, "upper_mark_eV": -1.1}, "Si 3p": {"electrons_per_atom": 3.2, "centre_eV": -3.73, "lower_mark_eV": -5.7, "upper_mark_eV": -1.0}}, "states_at_the_fermi_level_per_eV_per_atom": 0.46, "mean_states_per_eV_per_atom_in_ranges_from_the_fermi_level": {"−1.5 to 0 eV": 0.95, "−0.3 to 0 eV": 0.39, "0 to 0.3 eV": 0.49, "0 to 1.5 eV": 0.46}, "shares_at_the_fermi_level_percent": {"Ni 3d": 40, "Y 4d": 30, "Si 3p": 16, "the rest": 15}, "states_at_the_fermi_level_per_eV_per_atom_of_its_element": {"Y 4d": 0.54, "Ni 3d": 0.36, "Si 3p": 0.3}}, "structure": {"cell": {"a": 7.042, "b": 6.312, "c": 5.413}, "sites": [["Y", "4c", 0.0319, 0.25, 0.1514], ["Ni", "8d", 0.1687, 0.058, 0.5894], ["Si", "4c", 0.3747, 0.25, 0.8484]], "relaxed_in": "r²SCAN", "starting_structure": "a calculated one from the Materials Cloud three-dimensional crystals database, as copied in the data set Massive Atomic Diversity"}, "ground_state": {"method": "r²SCAN", "program": "our DFT code", "energy_above_hull_meV_per_atom": 1, "magnetic_order": "none"}, "notes_on_the_results": {"notes": ["Within 1.5 eV of the Fermi level the density of states, per eV and atom and averaged over about 0.1 eV, is highest (2.42) at the lower end of that range. Within 1.5 eV of the Fermi level it is lowest (0.28) at +1.35 eV.", "The remaining notes are on the crystal's structure and ground state.", "Learned potentials relaxed some other structures of this formula and put them higher, and DFT didn't calculate them, so one may still be lower."]}, "run_times": {"this_property": ["Our DFT code, r²SCAN single point with density of states (16 atoms, 210 k-points, 1,320-point k-mesh for the density of states): 39 s on 16 vCPUs (AMD EPYC)."]}}